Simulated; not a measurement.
{"formula": "RaSrF4", "space_group": "I4_1/amd", "property": "relaxed structure and formation energy", "method": {"name": "r²SCAN", "program": "dft", "known_error": "On oxides and halides in our tests, it missed measured formation enthalpies by 0.07 eV per atom and volumes by 1% on average."}, "notes": ["A learned potential took the relaxation's first steps, and DFT finished it. No distortion of lower symmetry was looked for, except any that an order of spins or orbitals brings, so the crystal may be unstable against one.", "The values with spin–orbit coupling rest on a further run, with no atom moved. All the others leave it out.", "The hull is built from a list of measured and predicted phases of these elements, in the same method. Most of those were relaxed by a learned potential and then loosely by DFT, which in a few left the potential's cell as it was.", "The formation energy is relative to bcc Ra, fcc Sr (ferromagnetic in r²SCAN, unlike the real metal; the moments lower that metal by about 8 meV per Sr atom) and F₂ molecules.", "Our list of phases has no other structure of this formula, so none was compared.", "Nearly all the compounds of Ra from which the hull is built are copies of like elements' compounds, so a missing competing phase is likelier than usual.", "Radium has no stable isotope, so this crystal is radioactive.", "The gap of a halide in r²SCAN is typically 25 to 35% too narrow, by our tests.", "With spin–orbit coupling a gap in r²SCAN is usually too narrow, so it needn't be nearer the real one than the gap without."], "structure": {"origin_choice": 2, "cell": {"a": 6.13, "c": 12.035}, "sites": [["Ra", "4a", 0, 0.75, 0.125], ["Sr", "4b", 0, 0.25, 0.375], ["F", "16f", 0.2742, 0, 0]], "relaxed_in": "r²SCAN", "before_relaxation": {"source": "a guess, made by putting other elements into another crystal's structure, with its cell estimated from like compounds, by learned potentials and a fit to DFT's volumes", "space_group": "I4_1/amd", "origin_choice": 2, "cell": {"a": 6.095, "c": 12.055}, "sites": [["Ra", "4a", 0, 0.75, 0.125], ["Sr", "4b", 0, 0.25, 0.375], ["F", "16f", 0.2742, 0, 0]]}}, "values": {"formation_energy_eV_per_atom": -4.128, "energy_above_hull_meV_per_atom": 28, "cohesive_energy_eV_per_atom": 5.26, "band_gap_eV": 6.77, "gap_is_direct": false, "least_direct_gap_eV": 7.04, "density_g_per_cm3": 5.72, "volume_Å3_per_atom": 18.84, "magnetic_order": "none", "formation_energy_with_spin_orbit_eV_per_atom": -4.127, "band_gap_with_spin_orbit_eV": 6.63, "least_direct_gap_with_spin_orbit_eV": 6.78, "dimensions_of_bonding": 3, "is_polar": false, "nearest_neighbours_Å": {"Sr–F": 2.56, "Ra–F": 2.73}, "neighbours": {"Ra": "8 F at 2.73 Å [RaF₈ cube]", "Sr": "8 F at 2.56 Å [SrF₈ cube]", "F": "2 Sr at 2.56 Å and 2 Ra at 2.73 Å"}, "lowest_mixture_of_other_formulas": [{"formula": "RaF2", "space_group": "Fm-3m", "share_of_atoms": 0.5, "formation_energy_eV_per_atom": -4.072}, {"formula": "SrF2", "space_group": "Fm-3m", "share_of_atoms": 0.5, "formation_energy_eV_per_atom": -4.24, "structure_is_from": "the Materials Project"}], "energy_above_that_mixture_meV_per_atom": 28}, "notes_on_the_results": {"notes": ["Through its 8 F, Ra shares edges with 4 Ra and 8 Sr. Through its 8 F, Sr shares edges with 8 Ra and 4 Sr.", "The relaxed crystal is itself among the listed phases, one built by analogy with a form of BaSrF₄.", "No moments survive from a start with parallel spins.", "The band gap is indirect, from the zone-boundary point k = (0.5, 0, 0.5) to Γ. The least direct gap lies at Γ. Here k is in the reciprocal axes of the conventional cell."]}, "run_times": {"relaxation_and_ground_state": ["The learned potential PET-MAD, first guess at the structure, which DFT may not use (12 atoms): 20 s on 4 vCPUs (Intel Xeon).", "r²SCAN single point, 3 runs (12 atoms): from 9 s (32 k-points) to 24 s (200 k-points) on 4 vCPUs (Intel Xeon), summing to 57 s.", "r²SCAN relaxation (12 atoms, 36 k-points, 6 steps): 47 s on 4 vCPUs (Intel Xeon).", "r²SCAN single point with band energies, 2 runs (12 atoms, 75 k-points): 15 s (bands at 19 k-points) and 26 s (bands at 50 k-points) on 4 vCPUs (Intel Xeon).", "r²SCAN+SOC single point with band energies, 2 runs (12 atoms, 32 k-points): 25 s (bands at 10 k-points) and 2.9 min (with a search for the band edges over many further k-points) on 16 vCPUs (Intel Xeon).", "Together these used 63 vCPU-minutes."]}}